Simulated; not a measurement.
{"formula": "Ba3Sn2P4", "space_group": "P2_1/c", "property": "Mössbauer parameters", "of": {"nucleus": "119Sn"}, "method": {"name": "r²SCAN+rVV10", "program": "dft", "known_error": "In our tests its isomer shifts missed 27 measured ones by 0.12 mm/s on average, and its splittings were typically a quarter off, and too large for tin(II)."}, "notes": ["The parameters are for atoms at rest. Velocities are for the γ ray of 23.87 keV. The splitting has the sign of eQVzz, for the excited level's tabulated quadrupole moment Q of −132 mb (Stone, IAEA, INDC(NDS)-0833, 2021). A site's number counts its element's sites in the structure's order.", "The isomer shift is against CaSnO₃ or SnO₂, from the density at the nucleus by a straight line that is fitted to the measured shifts of 27 sites. How well it ranks similar crystals hasn't been tested.", "Spin–orbit coupling is left out, which can move the gradients at and beside Sn. In our tests it moved some heavy elements' by next to nothing, and Bi's in Bi₂Se₃ by over half."], "caution": "The crystal's structure or ground state is in some doubt; see the notes after the results.", "structure": {"cell": {"a": 7.915, "b": 19.515, "c": 7.745, "beta": 112.54}, "sites": [["Ba", "4e", 0.2082, 0.1823, 0.0068], ["Ba", "4e", 0.2604, 0.0664, 0.5129], ["Ba", "4e", 0.2633, 0.5597, 0.5092], ["Sn", "4e", 0.2098, 0.6217, 0.0214], ["Sn", "4e", 0.3158, 0.7421, 0.8919], ["P", "4e", 0.0014, 0.553, 0.7528], ["P", "4e", 0.0425, 0.682, 0.2125], ["P", "4e", 0.4933, 0.5647, 0.243], ["P", "4e", 0.4905, 0.2028, 0.7919]], "relaxed_in": "r²SCAN+rVV10", "starting_structure": "a calculated one from the Materials Project"}, "values": {"sites": {"Sn1": {"isomer_shift_mm_per_s": 1.66, "quadrupole_splitting_mm_per_s": -0.77, "Vzz_1e21_V_per_m2": 9.23, "asymmetry": 0.24, "Vzz_axis": "at 74° to its shortest bond (to P)"}, "Sn2": {"isomer_shift_mm_per_s": 1.84, "quadrupole_splitting_mm_per_s": 0.62, "Vzz_1e21_V_per_m2": -7.41, "asymmetry": 0.21, "Vzz_axis": "towards a neighbouring Sn"}}, "mean_isomer_shift_mm_per_s": 1.75}, "ground_state": {"method": "r²SCAN+rVV10", "program": "dft", "energy_above_hull_meV_per_atom": 0, "magnetic_order": "none"}, "notes_on_the_results": {"notes": ["By Löwdin's projections, Sn1's valence shell holds 1.23 s and 2.36 p electrons, of which the p orbital along the axis of Vzz holds 0.75 electrons, and the two across it 0.80 each on average; Sn2's valence shell holds 1.30 s and 2.31 p electrons, of which the p orbital along the axis of Vzz holds 0.85 electrons, and the two across it 0.73 each on average. These counts move charge from anions to cations, so they compare only between sites with like neighbours, and to about 0.03 electron. In our tests an imbalance of under 0.2 electron followed the gradient poorly. In a few test crystals an s electron was worth about +3.6 mm/s of shift, and a p electron −0.4.", "The remaining notes are on the crystal's structure and ground state.", "At its size, the gap in r²SCAN+rVV10 is typically 20 to 40% too narrow, by our tests, and can be under half the real one."]}, "run_times": {"this_property": ["r²SCAN+rVV10 single point with electric field gradients (36 atoms, 48 k-points): 40 s on 16 vCPUs (AMD EPYC).", "r²SCAN+rVV10 single point (36 atoms, 48 k-points): 56 s on 16 vCPUs (AMD EPYC).", "Together these used 26 vCPU-minutes."]}}